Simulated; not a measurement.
{"series": "On MgF₂(110), a reagent hands one CH₃ to one Mg atom, and leaves with one of the surface's halogen atoms", "what_changes": "the reagent", "about": "These values are gathered from the members' own records, and the series may have further members that aren't given here. A pair of members is compared in the methods that have both. The methods disagree on it if two put it in opposite orders, each by more than any stated margin, and it's otherwise too close to tell if one is within that margin. Signs are counted likewise. A percentage is null where the mean size is within the margin. Agreement between methods doesn't show that they're right.", "quantities": [{"quantity": "the barrier from the lowest earlier minimum on the surface to the saddle, in eV", "methods_and_checks": ["A model of a step in thermal atomic layer etching. Materials and reagents are varied systematically, so this pair needn't be a known or workable etch. A star marks what is bound to the surface. Each gas is the one written molecule, though some would condense or form dimers, as those of Al and Ga do strongly. Plane-wave PAW DFT on slabs in the DFT code, with no zero-point terms. A learned potential proposed the structures, r²SCAN+rVV10 converged them, and any other method is a single point on those. This sort missed our check against the temperatures at which chlorosilanes begin to exchange Cl for F on fluoride powders, which tests only an order. Over 14 cases, the path's highest point over the free reagent in r²SCAN+rVV10 put 16 of 22 like pairs (73%) in the measured order, where the mark was 75% and chance gives 50%. No other reagent or sort of surface was tested. Si(CH₃)₄, which doesn't react, lay above SiCl₄ on 5 of the 5 fluorides that have both values, where the mark was 5 of 6. No single step's measured barrier was found. RPBE has no dispersion term, so can put a state that dispersion binds, as it does a large adsorbed molecule, far too high. The methods' agreement is therefore also counted without it. A search with twice the effort and another seed led DFT to a highest saddle or a product over 0.1 eV lower in 8 of 28 repeated cases (by up to 1.19 eV), and to another sort of outcome in 3. On bare oxides alone, it found a lower one in 4 of 7. "], "members": [{"member": "Al(CH₃)₃", "note": "F* + Al(CH₃)₃ → CH₃* + AlF(CH₃)₂. Al goes to a bridging F of the same Mg atom. No path was found."}, {"member": "AlCl(CH₃)₂", "note": "F* + AlCl(CH₃)₂ → CH₃* + AlFCl(CH₃). Al goes to a bridging F that isn't bonded to that Mg atom. The Al–F bond is already made at the path's start, and its forming may have a barrier. In r²SCAN+rVV10 this path's own products lie 2.4 eV above the saddle. No path was converged up to one of its minima, so a higher saddle may lie there. In r²SCAN+rVV10 another proposed path, which the kept run didn't follow, has a saddle 1.4 eV lower. Its own record lists a doubt. It counts from the gas bound at another site. Its saddle is very loose, or another motion's.", "r²SCAN+rVV10": 1.6, "HSE06-D3(BJ)": 1.66, "rev-vdW-DF2": 1.63, "RPBE": 1.88, "ωB97M-V": 1.56}, {"member": "B(CH₃)₃", "note": "F* + B(CH₃)₃ → CH₃* + BF(CH₃)₂. B goes to a bridging F that isn't bonded to that Mg atom. In r²SCAN+rVV10 this path's own products lie 1.0 eV above the saddle. Its own record lists a doubt.", "r²SCAN+rVV10": 2.21, "HSE06-D3(BJ)": 2.27, "rev-vdW-DF2": 2.11, "RPBE": 2.19, "ωB97M-V": 2.25}, {"member": "Ga(CH₃)₃", "note": "F* + Ga(CH₃)₃ → CH₃* + GaF(CH₃)₂. Ga goes to a bridging F that isn't bonded to that Mg atom. Once the gas had left, the ligand moved to another atom. The path rises with no saddle."}, {"member": "In(CH₃)₃", "note": "F* + In(CH₃)₃ → CH₃* + InF(CH₃)₂. In goes to a bridging F that isn't bonded to that Mg atom. Once the gas had left, the ligand moved to another atom. The path rises with no saddle."}, {"member": "Si(CH₃)₄", "note": "F* + Si(CH₃)₄ → CH₃* + SiF(CH₃)₃. Si goes to a bridging F that isn't bonded to that Mg atom. Once the gas had left, the ligand moved to another atom.", "r²SCAN+rVV10": 2.52, "HSE06-D3(BJ)": 2.58, "rev-vdW-DF2": 2.44, "RPBE": 2.64, "ωB97M-V": 2.53}, {"member": "Zn(CH₃)₂", "note": "F* + Zn(CH₃)₂ → CH₃* + ZnF(CH₃). Zn goes to a bridging F that isn't bonded to that Mg atom. Once the gas had left, the ligand moved to another atom. The path rises with no saddle."}], "agreement": {"margin": 0.03, "all methods but RPBE": {"on_each_member's_sign": {"agree": 3, "disagree": 0}, "on_each_pair's_order": {"agree": 3, "disagree": 0}}, "all methods": {"on_each_member's_sign": {"agree": 3, "disagree": 0}, "on_each_pair's_order": {"agree": 3, "disagree": 0}}, "HSE06-D3(BJ) against r²SCAN+rVV10": {"on_each_member's_sign": {"agree": 3, "disagree": 0}, "on_each_pair's_order": {"agree": 3, "disagree": 0}, "mean_difference": 0.06, "mean_absolute_difference_as_percent_of_the_mean_size": 2.8, "mean_absolute_difference_in_changes_between_members_as_percent_of_their_mean_size": 0.0}, "rev-vdW-DF2 against r²SCAN+rVV10": {"on_each_member's_sign": {"agree": 3, "disagree": 0}, "on_each_pair's_order": {"agree": 3, "disagree": 0}, "mean_difference": -0.05, "mean_absolute_difference_as_percent_of_the_mean_size": 3.3, "mean_absolute_difference_in_changes_between_members_as_percent_of_their_mean_size": 14.1}, "ωB97M-V against r²SCAN+rVV10": {"on_each_member's_sign": {"agree": 3, "disagree": 0}, "on_each_pair's_order": {"agree": 3, "disagree": 0}, "mean_difference": 0.00333, "mean_absolute_difference_as_percent_of_the_mean_size": 1.4, "mean_absolute_difference_in_changes_between_members_as_percent_of_their_mean_size": 8.7}, "RPBE against r²SCAN+rVV10": {"on_each_member's_sign": {"agree": 3, "disagree": 0}, "on_each_pair's_order": {"agree": 3, "disagree": 0}, "mean_difference": 0.127, "mean_absolute_difference_as_percent_of_the_mean_size": 6.6, "mean_absolute_difference_in_changes_between_members_as_percent_of_their_mean_size": 32.6}}}, {"quantity": "the largest rise on the whole way from the reactants to the products, any desorption included, in eV", "methods_and_checks": ["A model of a step in thermal atomic layer etching. Materials and reagents are varied systematically, so this pair needn't be a known or workable etch. A star marks what is bound to the surface. Each gas is the one written molecule, though some would condense or form dimers, as those of Al and Ga do strongly. Plane-wave PAW DFT on slabs in the DFT code, with no zero-point terms. A learned potential proposed the structures, r²SCAN+rVV10 converged them, and any other method is a single point on those. This sort missed our check against the temperatures at which chlorosilanes begin to exchange Cl for F on fluoride powders, which tests only an order. Over 14 cases, the path's highest point over the free reagent in r²SCAN+rVV10 put 16 of 22 like pairs (73%) in the measured order, where the mark was 75% and chance gives 50%. No other reagent or sort of surface was tested. Si(CH₃)₄, which doesn't react, lay above SiCl₄ on 5 of the 5 fluorides that have both values, where the mark was 5 of 6. No single step's measured barrier was found. RPBE has no dispersion term, so can put a state that dispersion binds, as it does a large adsorbed molecule, far too high. The methods' agreement is therefore also counted without it. A search with twice the effort and another seed led DFT to a highest saddle or a product over 0.1 eV lower in 8 of 28 repeated cases (by up to 1.19 eV), and to another sort of outcome in 3. On bare oxides alone, it found a lower one in 4 of 7. "], "members": [{"member": "Al(CH₃)₃", "note": "F* + Al(CH₃)₃ → CH₃* + AlF(CH₃)₂. Al goes to a bridging F of the same Mg atom. No path was found."}, {"member": "AlCl(CH₃)₂", "note": "F* + AlCl(CH₃)₂ → CH₃* + AlFCl(CH₃). Al goes to a bridging F that isn't bonded to that Mg atom. The Al–F bond is already made at the path's start, and its forming may have a barrier. In r²SCAN+rVV10 this path's own products lie 2.4 eV above the saddle. No path was converged up to one of its minima, so a higher saddle may lie there. In r²SCAN+rVV10 another proposed path, which the kept run didn't follow, has a saddle 1.4 eV lower. Its path ends far above the lowest product."}, {"member": "B(CH₃)₃", "note": "F* + B(CH₃)₃ → CH₃* + BF(CH₃)₂. B goes to a bridging F that isn't bonded to that Mg atom. In r²SCAN+rVV10 this path's own products lie 1.0 eV above the saddle. Its path ends far above the lowest product."}, {"member": "Ga(CH₃)₃", "note": "F* + Ga(CH₃)₃ → CH₃* + GaF(CH₃)₂. Ga goes to a bridging F that isn't bonded to that Mg atom. Once the gas had left, the ligand moved to another atom. The path was followed only to where the leaving halogen is still bonded to the surface, so a saddle may follow, and the rise may be larger. No saddle was found on its path. Its own record lists a doubt.", "r²SCAN+rVV10": 2.7, "HSE06-D3(BJ)": 2.62, "rev-vdW-DF2": 2.36, "RPBE": 1.65, "ωB97M-V": 2.64}, {"member": "In(CH₃)₃", "note": "F* + In(CH₃)₃ → CH₃* + InF(CH₃)₂. In goes to a bridging F that isn't bonded to that Mg atom. Once the gas had left, the ligand moved to another atom. The path was followed only to where the leaving halogen is still bonded to the surface, so a saddle may follow, and the rise may be larger. No saddle was found on its path. Its own record lists a doubt.", "r²SCAN+rVV10": 2.96, "HSE06-D3(BJ)": 2.85, "rev-vdW-DF2": 2.49, "RPBE": 1.68, "ωB97M-V": 2.91}, {"member": "Si(CH₃)₄", "note": "F* + Si(CH₃)₄ → CH₃* + SiF(CH₃)₃. Si goes to a bridging F that isn't bonded to that Mg atom. Once the gas had left, the ligand moved to another atom.", "r²SCAN+rVV10": 2.52, "HSE06-D3(BJ)": 2.58, "rev-vdW-DF2": 2.44, "RPBE": 2.76, "ωB97M-V": 2.53}, {"member": "Zn(CH₃)₂", "note": "F* + Zn(CH₃)₂ → CH₃* + ZnF(CH₃). Zn goes to a bridging F that isn't bonded to that Mg atom. Once the gas had left, the ligand moved to another atom. The path was followed only to where the leaving halogen is still bonded to the surface, so a saddle may follow, and the rise may be larger. No saddle was found on its path. Its own record lists a doubt.", "r²SCAN+rVV10": 2.77, "HSE06-D3(BJ)": 2.68, "rev-vdW-DF2": 2.42, "RPBE": 1.88, "ωB97M-V": 2.69}], "agreement": {"margin": 0.03, "all methods but RPBE": {"on_each_member's_sign": {"agree": 4, "disagree": 0}, "on_each_pair's_order": {"agree": 4, "disagree": 1, "too_close_to_tell": 1}}, "all methods": {"on_each_member's_sign": {"agree": 4, "disagree": 0}, "on_each_pair's_order": {"agree": 1, "disagree": 4, "too_close_to_tell": 1}}, "HSE06-D3(BJ) against r²SCAN+rVV10": {"on_each_member's_sign": {"agree": 4, "disagree": 0}, "on_each_pair's_order": {"agree": 6, "disagree": 0}, "mean_difference": -0.055, "mean_absolute_difference_as_percent_of_the_mean_size": 3.1, "mean_absolute_difference_in_changes_between_members_as_percent_of_their_mean_size": 37.4}, "rev-vdW-DF2 against r²SCAN+rVV10": {"on_each_member's_sign": {"agree": 4, "disagree": 0}, "on_each_pair's_order": {"agree": 4, "disagree": 1, "too_close_to_tell": 1}, "mean_difference": -0.31, "mean_absolute_difference_as_percent_of_the_mean_size": 11.3, "mean_absolute_difference_in_changes_between_members_as_percent_of_their_mean_size": 84.9}, "ωB97M-V against r²SCAN+rVV10": {"on_each_member's_sign": {"agree": 4, "disagree": 0}, "on_each_pair's_order": {"agree": 6, "disagree": 0}, "mean_difference": -0.045, "mean_absolute_difference_as_percent_of_the_mean_size": 1.8, "mean_absolute_difference_in_changes_between_members_as_percent_of_their_mean_size": 20.1}, "RPBE against r²SCAN+rVV10": {"on_each_member's_sign": {"agree": 4, "disagree": 0}, "on_each_pair's_order": {"agree": 1, "disagree": 4, "too_close_to_tell": 1}, "mean_difference": -0.745, "mean_absolute_difference_as_percent_of_the_mean_size": 31.6, "mean_absolute_difference_in_changes_between_members_as_percent_of_their_mean_size": 339.6}}}, {"quantity": "the saddle's energy from the gas, in eV", "methods_and_checks": ["A model of a step in thermal atomic layer etching. Materials and reagents are varied systematically, so this pair needn't be a known or workable etch. A star marks what is bound to the surface. Each gas is the one written molecule, though some would condense or form dimers, as those of Al and Ga do strongly. Plane-wave PAW DFT on slabs in the DFT code, with no zero-point terms. A learned potential proposed the structures, r²SCAN+rVV10 converged them, and any other method is a single point on those. This sort missed our check against the temperatures at which chlorosilanes begin to exchange Cl for F on fluoride powders, which tests only an order. Over 14 cases, the path's highest point over the free reagent in r²SCAN+rVV10 put 16 of 22 like pairs (73%) in the measured order, where the mark was 75% and chance gives 50%. No other reagent or sort of surface was tested. Si(CH₃)₄, which doesn't react, lay above SiCl₄ on 5 of the 5 fluorides that have both values, where the mark was 5 of 6. No single step's measured barrier was found. RPBE has no dispersion term, so can put a state that dispersion binds, as it does a large adsorbed molecule, far too high. The methods' agreement is therefore also counted without it. A search with twice the effort and another seed led DFT to a highest saddle or a product over 0.1 eV lower in 8 of 28 repeated cases (by up to 1.19 eV), and to another sort of outcome in 3. On bare oxides alone, it found a lower one in 4 of 7. "], "members": [{"member": "Al(CH₃)₃", "note": "F* + Al(CH₃)₃ → CH₃* + AlF(CH₃)₂. Al goes to a bridging F of the same Mg atom. No path was found."}, {"member": "AlCl(CH₃)₂", "note": "F* + AlCl(CH₃)₂ → CH₃* + AlFCl(CH₃). Al goes to a bridging F that isn't bonded to that Mg atom. The Al–F bond is already made at the path's start, and its forming may have a barrier. In r²SCAN+rVV10 this path's own products lie 2.4 eV above the saddle. No path was converged up to one of its minima, so a higher saddle may lie there. In r²SCAN+rVV10 another proposed path, which the kept run didn't follow, has a saddle 1.4 eV lower. Its own record lists a doubt. Its saddle is very loose, or another motion's.", "r²SCAN+rVV10": -0.37, "HSE06-D3(BJ)": -0.34, "rev-vdW-DF2": -0.06, "RPBE": 1.01, "ωB97M-V": -0.36}, {"member": "B(CH₃)₃", "note": "F* + B(CH₃)₃ → CH₃* + BF(CH₃)₂. B goes to a bridging F that isn't bonded to that Mg atom. In r²SCAN+rVV10 this path's own products lie 1.0 eV above the saddle. Its own record lists a doubt.", "r²SCAN+rVV10": 1.39, "HSE06-D3(BJ)": 1.47, "rev-vdW-DF2": 1.49, "RPBE": 2.41, "ωB97M-V": 1.45}, {"member": "Ga(CH₃)₃", "note": "F* + Ga(CH₃)₃ → CH₃* + GaF(CH₃)₂. Ga goes to a bridging F that isn't bonded to that Mg atom. Once the gas had left, the ligand moved to another atom. The path rises with no saddle."}, {"member": "In(CH₃)₃", "note": "F* + In(CH₃)₃ → CH₃* + InF(CH₃)₂. In goes to a bridging F that isn't bonded to that Mg atom. Once the gas had left, the ligand moved to another atom. The path rises with no saddle."}, {"member": "Si(CH₃)₄", "note": "F* + Si(CH₃)₄ → CH₃* + SiF(CH₃)₃. Si goes to a bridging F that isn't bonded to that Mg atom. Once the gas had left, the ligand moved to another atom.", "r²SCAN+rVV10": 1.58, "HSE06-D3(BJ)": 1.6, "rev-vdW-DF2": 1.7, "RPBE": 2.76, "ωB97M-V": 1.62}, {"member": "Zn(CH₃)₂", "note": "F* + Zn(CH₃)₂ → CH₃* + ZnF(CH₃). Zn goes to a bridging F that isn't bonded to that Mg atom. Once the gas had left, the ligand moved to another atom. The path rises with no saddle."}], "agreement": {"margin": 0.03, "all methods but RPBE": {"on_each_member's_sign": {"agree": 3, "disagree": 0}, "on_each_pair's_order": {"agree": 3, "disagree": 0}}, "all methods": {"on_each_member's_sign": {"agree": 2, "disagree": 1}, "on_each_pair's_order": {"agree": 3, "disagree": 0}}, "HSE06-D3(BJ) against r²SCAN+rVV10": {"on_each_member's_sign": {"agree": 3, "disagree": 0}, "on_each_pair's_order": {"agree": 3, "disagree": 0}, "mean_difference": 0.0433, "mean_absolute_difference_as_percent_of_the_mean_size": 3.9, "mean_absolute_difference_in_changes_between_members_as_percent_of_their_mean_size": 3.1}, "rev-vdW-DF2 against r²SCAN+rVV10": {"on_each_member's_sign": {"agree": 3, "disagree": 0}, "on_each_pair's_order": {"agree": 3, "disagree": 0}, "mean_difference": 0.177, "mean_absolute_difference_as_percent_of_the_mean_size": 15.9, "mean_absolute_difference_in_changes_between_members_as_percent_of_their_mean_size": 10.8}, "ωB97M-V against r²SCAN+rVV10": {"on_each_member's_sign": {"agree": 3, "disagree": 0}, "on_each_pair's_order": {"agree": 3, "disagree": 0}, "mean_difference": 0.0367, "mean_absolute_difference_as_percent_of_the_mean_size": 3.3, "mean_absolute_difference_in_changes_between_members_as_percent_of_their_mean_size": 2.6}, "RPBE against r²SCAN+rVV10": {"on_each_member's_sign": {"agree": 2, "disagree": 1}, "on_each_pair's_order": {"agree": 3, "disagree": 0}, "mean_difference": 1.19, "mean_absolute_difference_as_percent_of_the_mean_size": 107.2, "mean_absolute_difference_in_changes_between_members_as_percent_of_their_mean_size": 18.5}}}, {"quantity": "the adsorption energy, in eV", "methods_and_checks": ["A model of a step in thermal atomic layer etching. Materials and reagents are varied systematically, so this pair needn't be a known or workable etch. A star marks what is bound to the surface. Each gas is the one written molecule, though some would condense or form dimers, as those of Al and Ga do strongly. Plane-wave PAW DFT on slabs in the DFT code, with no zero-point terms. A learned potential proposed the structures, r²SCAN+rVV10 converged them, and any other method is a single point on those. This sort missed our check against the temperatures at which chlorosilanes begin to exchange Cl for F on fluoride powders, which tests only an order. Over 14 cases, the path's highest point over the free reagent in r²SCAN+rVV10 put 16 of 22 like pairs (73%) in the measured order, where the mark was 75% and chance gives 50%. No other reagent or sort of surface was tested. Si(CH₃)₄, which doesn't react, lay above SiCl₄ on 5 of the 5 fluorides that have both values, where the mark was 5 of 6. No single step's measured barrier was found. RPBE has no dispersion term, so can put a state that dispersion binds, as it does a large adsorbed molecule, far too high. The methods' agreement is therefore also counted without it. A search with twice the effort and another seed led DFT to a highest saddle or a product over 0.1 eV lower in 8 of 28 repeated cases (by up to 1.19 eV), and to another sort of outcome in 3. On bare oxides alone, it found a lower one in 4 of 7. "], "members": [{"member": "Al(CH₃)₃", "note": "F* + Al(CH₃)₃ → CH₃* + AlF(CH₃)₂. The gas is bound as an adduct, by its Al to the surface's F.", "r²SCAN+rVV10": -1.47, "HSE06-D3(BJ)": -1.41, "rev-vdW-DF2": -1.11, "RPBE": -0.03, "ωB97M-V": -1.4}, {"member": "AlCl(CH₃)₂", "note": "F* + AlCl(CH₃)₂ → CH₃* + AlFCl(CH₃). The gas is bound as an adduct, by its Al to the surface's F. Its own record lists a doubt.", "r²SCAN+rVV10": -1.97, "HSE06-D3(BJ)": -1.99, "rev-vdW-DF2": -1.68, "RPBE": -0.87, "ωB97M-V": -1.92}, {"member": "B(CH₃)₃", "note": "F* + B(CH₃)₃ → CH₃* + BF(CH₃)₂. Its own record lists a doubt.", "r²SCAN+rVV10": -0.83, "HSE06-D3(BJ)": -0.8, "rev-vdW-DF2": -0.62, "RPBE": 0.23, "ωB97M-V": -0.8}, {"member": "Ga(CH₃)₃", "note": "F* + Ga(CH₃)₃ → CH₃* + GaF(CH₃)₂. The gas is bound as an adduct, by its Ga to the surface's F. Once the gas had left, the ligand moved to another atom. Its own record lists a doubt.", "r²SCAN+rVV10": -1.05, "HSE06-D3(BJ)": -1.01, "rev-vdW-DF2": -0.76, "RPBE": 0.2, "ωB97M-V": -0.99}, {"member": "In(CH₃)₃", "note": "F* + In(CH₃)₃ → CH₃* + InF(CH₃)₂. Once the gas had left, the ligand moved to another atom. Its own record lists a doubt.", "r²SCAN+rVV10": -1.28, "HSE06-D3(BJ)": -1.17, "rev-vdW-DF2": -0.87, "RPBE": 0.31, "ωB97M-V": -1.18}, {"member": "Si(CH₃)₄", "note": "F* + Si(CH₃)₄ → CH₃* + SiF(CH₃)₃. Once the gas had left, the ligand moved to another atom.", "r²SCAN+rVV10": -0.93, "HSE06-D3(BJ)": -0.98, "rev-vdW-DF2": -0.74, "RPBE": 0.13, "ωB97M-V": -0.91}, {"member": "Zn(CH₃)₂", "note": "F* + Zn(CH₃)₂ → CH₃* + ZnF(CH₃). Once the gas had left, the ligand moved to another atom. Its own record lists a doubt.", "r²SCAN+rVV10": -0.89, "HSE06-D3(BJ)": -0.86, "rev-vdW-DF2": -0.59, "RPBE": 0.29, "ωB97M-V": -0.82}], "agreement": {"margin": 0.03, "all methods but RPBE": {"on_each_member's_sign": {"agree": 7, "disagree": 0}, "on_each_pair's_order": {"agree": 19, "disagree": 0, "too_close_to_tell": 2}}, "all methods": {"on_each_member's_sign": {"agree": 1, "disagree": 5, "too_close_to_tell": 1}, "on_each_pair's_order": {"agree": 14, "disagree": 5, "too_close_to_tell": 2}}, "HSE06-D3(BJ) against r²SCAN+rVV10": {"on_each_member's_sign": {"agree": 7, "disagree": 0}, "on_each_pair's_order": {"agree": 20, "disagree": 0, "too_close_to_tell": 1}, "mean_difference": 0.0286, "mean_absolute_difference_as_percent_of_the_mean_size": 4.0, "mean_absolute_difference_in_changes_between_members_as_percent_of_their_mean_size": 13.2}, "rev-vdW-DF2 against r²SCAN+rVV10": {"on_each_member's_sign": {"agree": 7, "disagree": 0}, "on_each_pair's_order": {"agree": 19, "disagree": 0, "too_close_to_tell": 2}, "mean_difference": 0.293, "mean_absolute_difference_as_percent_of_the_mean_size": 24.3, "mean_absolute_difference_in_changes_between_members_as_percent_of_their_mean_size": 19.7}, "ωB97M-V against r²SCAN+rVV10": {"on_each_member's_sign": {"agree": 7, "disagree": 0}, "on_each_pair's_order": {"agree": 20, "disagree": 0, "too_close_to_tell": 1}, "mean_difference": 0.0571, "mean_absolute_difference_as_percent_of_the_mean_size": 4.8, "mean_absolute_difference_in_changes_between_members_as_percent_of_their_mean_size": 6.9}, "RPBE against r²SCAN+rVV10": {"on_each_member's_sign": {"agree": 1, "disagree": 5, "too_close_to_tell": 1}, "on_each_pair's_order": {"agree": 14, "disagree": 5, "too_close_to_tell": 2}, "mean_difference": 1.24, "mean_absolute_difference_as_percent_of_the_mean_size": 103.1, "mean_absolute_difference_in_changes_between_members_as_percent_of_their_mean_size": 50.7}}}, {"quantity": "the reaction energy, in eV", "methods_and_checks": ["A model of a step in thermal atomic layer etching. Materials and reagents are varied systematically, so this pair needn't be a known or workable etch. A star marks what is bound to the surface. Each gas is the one written molecule, though some would condense or form dimers, as those of Al and Ga do strongly. Plane-wave PAW DFT on slabs in the DFT code, with no zero-point terms. A learned potential proposed the structures, r²SCAN+rVV10 converged them, and any other method is a single point on those. This sort missed our check against the temperatures at which chlorosilanes begin to exchange Cl for F on fluoride powders, which tests only an order. Over 14 cases, the path's highest point over the free reagent in r²SCAN+rVV10 put 16 of 22 like pairs (73%) in the measured order, where the mark was 75% and chance gives 50%. No other reagent or sort of surface was tested. Si(CH₃)₄, which doesn't react, lay above SiCl₄ on 5 of the 5 fluorides that have both values, where the mark was 5 of 6. No single step's measured barrier was found. RPBE has no dispersion term, so can put a state that dispersion binds, as it does a large adsorbed molecule, far too high. The methods' agreement is therefore also counted without it. A search with twice the effort and another seed led DFT to a highest saddle or a product over 0.1 eV lower in 8 of 28 repeated cases (by up to 1.19 eV), and to another sort of outcome in 3. On bare oxides alone, it found a lower one in 4 of 7. "], "members": [{"member": "Al(CH₃)₃", "note": "F* + Al(CH₃)₃ → CH₃* + AlF(CH₃)₂. ", "r²SCAN+rVV10": 1.4, "HSE06-D3(BJ)": 1.37, "rev-vdW-DF2": 1.37, "RPBE": 1.51, "ωB97M-V": 1.38}, {"member": "AlCl(CH₃)₂", "note": "F* + AlCl(CH₃)₂ → CH₃* + AlFCl(CH₃). The surface after is in the lowest form that was found with the ligand on that atom, and not the path's own. In the search for that form, DFT met a form 0.51 eV lower in which a ligand was no longer bonded to the reacting atom. Its own record lists a doubt. ", "r²SCAN+rVV10": 1.56, "rev-vdW-DF2": 1.54, "RPBE": 1.68, "HSE06-D3(BJ)": 1.54, "ωB97M-V": 1.54}, {"member": "B(CH₃)₃", "note": "F* + B(CH₃)₃ → CH₃* + BF(CH₃)₂. The surface after is in the lowest form that was found with the ligand on that atom, and not the path's own. In the search for that form, DFT met a form 0.51 eV lower in which a ligand was no longer bonded to the reacting atom. Its own record lists a doubt. ", "r²SCAN+rVV10": 1.93, "rev-vdW-DF2": 1.89, "RPBE": 2.0, "HSE06-D3(BJ)": 1.86, "ωB97M-V": 1.89}, {"member": "Ga(CH₃)₃", "note": "F* + Ga(CH₃)₃ → CH₃* + GaF(CH₃)₂. Once the gas had left, the ligand moved to another atom. A first search with the ligand held on the reacting atom put it 0.5 eV higher in r²SCAN+rVV10. Its own record lists a doubt.", "r²SCAN+rVV10": 1.65, "HSE06-D3(BJ)": 1.61, "rev-vdW-DF2": 1.6, "RPBE": 1.65, "ωB97M-V": 1.65}, {"member": "In(CH₃)₃", "note": "F* + In(CH₃)₃ → CH₃* + InF(CH₃)₂. Once the gas had left, the ligand moved to another atom. A first search with the ligand held on the reacting atom put it 0.5 eV higher in r²SCAN+rVV10. Its own record lists a doubt.", "r²SCAN+rVV10": 1.68, "HSE06-D3(BJ)": 1.68, "rev-vdW-DF2": 1.63, "RPBE": 1.68, "ωB97M-V": 1.72}, {"member": "Si(CH₃)₄", "note": "F* + Si(CH₃)₄ → CH₃* + SiF(CH₃)₃. Once the gas had left, the ligand moved to another atom. A first search with the ligand held on the reacting atom put it 0.5 eV higher in r²SCAN+rVV10.", "r²SCAN+rVV10": 1.36, "HSE06-D3(BJ)": 1.34, "rev-vdW-DF2": 1.37, "RPBE": 1.43, "ωB97M-V": 1.34}, {"member": "Zn(CH₃)₂", "note": "F* + Zn(CH₃)₂ → CH₃* + ZnF(CH₃). Once the gas had left, the ligand moved to another atom. A first search with the ligand held on the reacting atom put it 0.5 eV higher in r²SCAN+rVV10. Its own record lists a doubt.", "r²SCAN+rVV10": 1.88, "HSE06-D3(BJ)": 1.82, "rev-vdW-DF2": 1.83, "RPBE": 1.88, "ωB97M-V": 1.87}], "agreement": {"margin": 0.03, "all methods but RPBE": {"on_each_member's_sign": {"agree": 7, "disagree": 0}, "on_each_pair's_order": {"agree": 18, "disagree": 0, "too_close_to_tell": 3}}, "all methods": {"on_each_member's_sign": {"agree": 7, "disagree": 0}, "on_each_pair's_order": {"agree": 16, "disagree": 0, "too_close_to_tell": 5}}, "HSE06-D3(BJ) against r²SCAN+rVV10": {"on_each_member's_sign": {"agree": 7, "disagree": 0}, "on_each_pair's_order": {"agree": 19, "disagree": 0, "too_close_to_tell": 2}, "mean_difference": -0.0343, "mean_absolute_difference_as_percent_of_the_mean_size": 2.1, "mean_absolute_difference_in_changes_between_members_as_percent_of_their_mean_size": 11.1}, "rev-vdW-DF2 against r²SCAN+rVV10": {"on_each_member's_sign": {"agree": 7, "disagree": 0}, "on_each_pair's_order": {"agree": 19, "disagree": 0, "too_close_to_tell": 2}, "mean_difference": -0.0329, "mean_absolute_difference_as_percent_of_the_mean_size": 2.2, "mean_absolute_difference_in_changes_between_members_as_percent_of_their_mean_size": 9.3}, "ωB97M-V against r²SCAN+rVV10": {"on_each_member's_sign": {"agree": 7, "disagree": 0}, "on_each_pair's_order": {"agree": 19, "disagree": 0, "too_close_to_tell": 2}, "mean_difference": -0.01, "mean_absolute_difference_as_percent_of_the_mean_size": 1.3, "mean_absolute_difference_in_changes_between_members_as_percent_of_their_mean_size": 10.4}, "RPBE against r²SCAN+rVV10": {"on_each_member's_sign": {"agree": 7, "disagree": 0}, "on_each_pair's_order": {"agree": 18, "disagree": 0, "too_close_to_tell": 3}, "mean_difference": 0.0529, "mean_absolute_difference_as_percent_of_the_mean_size": 3.2, "mean_absolute_difference_in_changes_between_members_as_percent_of_their_mean_size": 23.3}}}]}